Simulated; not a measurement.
{"step": "(CH3)3CNH2* → (CH3)3CNH* + H*", "covered_by": "CH2CHCH2*, 3 in the cell, or 2.7 a nm²", "face": "Mo(110)", "about": "Part of a network of reactions for the thermal atomic layer deposition of Mo on itself. The slab was cut from the crystal at rev-vdW-DF2's lattice (a = 3.149 Å), and is 6.7 Å thick, with its lowest 50% of atoms held. In rev-vdW-DF2's tests of this slab with Cl, CO and an adatom, a finer k-mesh than the energies' moved an energy of adsorption by up to 0.03 eV (1.5%), a wider cell (where the site was the same) by 0.02 eV (0.8%), and more held layers by 0.02 eV (0.9%), where the percentages are of those energies' mean size. ", "method": "Plane-wave PAW DFT in our DFT code. rev-vdW-DF2 made the structures and vibrations, from starts that learned potentials proposed, and r²SCAN+rVV10, optB88-vdW and RPBE are single points on those structures. optB88-vdW is close kin to rev-vdW-DF2, so their agreement shows little. RPBE has no dispersion, so it binds large fragments too weakly, to the slab and to each other. A star marks what is adsorbed. Energies are electronic, with no zero-point energy unless they say so. PET-MAD ran with D3 dispersion. The slab is Mo64, with its lowest 32 atoms held, in a cell of 1.12 nm² by 25 Å, with a dipole correction. Its k-mesh is 2×2 shifted for structures and 3×3 for energies, which are extrapolated from a Gaussian smearing of 0.2 eV. Each energy had a search for lower electronic states. rev-vdW-DF2's also tested for a magnet, and the other methods have spin only where it found one. In a bond or a structure the slab's atoms are marked (s) and the layer's (l), and z is from the slab's highest atom under the layer alone. Atoms count as bonded within 1.22 times the sum of their covalent radii plus 0.1 Å, and hollows of different stacking aren't told apart. Wavenumbers are with the slab held still, so by the reduced mass the stretch of a bond to one of its atoms is too low, by up to about half where that atom is much the lighter. The layer is held still too, so the stretch of a heavy atom's bond to one of its light atoms can be several times too low. The layer's copies are spectators, and whatever the equation names is added to them. Every structure has that same count, which stay whole on the slab but are arranged anew, and its energy is taken against the layer alone, as its own search arranged it, which needn't be the lowest way. What is added can squeeze the spectators into the rest of a small cell, which can cost more than on a wide face at this coverage. Only a metal atom that is added, bare or in a complex, may bond to spectators, and not if one of its ligands is their like. Any other bond to one counts as another species, and so as another step. Whether such a layer would form, or last at a process's temperature, isn't tested here. Each reactant and product is at its lowest found, in a cell of its own with the whole layer.", "the_layer_alone_in_rev-vdW-DF2": {"copies_by_their_bonds": {"C to 1 Mo; C to 2 Mo; C to 3 Mo; H to 1 Mo (×2)": 2, "C to 1 Mo; C to 3 Mo (×2); H to 1 Mo (×2)": 1}}, "search": "The learned potential PET-MAD began 18 scans and 40 guesses with the bonds half made, tried tops in 112 further arrangements of the spectators, and refined the lowest. DFT tried 3 of its lowest paths, and a lower one may exist. Moves between sites, of the spectators too, are taken to be faster than the step.", "known_errors": ["Against 15 barriers of small molecules on Ru, Rh, Ir and NiAl, derived from measurements (three are those of functionals that match molecular beams, one of them RPBE), the mean absolute error was 0.41 eV (46% of the mean size) in rev-vdW-DF2, 0.50 (55%) in r²SCAN+rVV10, 0.35 (39%) in optB88-vdW and 0.16 (18%) in RPBE. On average rev-vdW-DF2 put the 7 from the gas 0.56 eV (77%) too low, the 5 splittings on the surface 0.29 eV (31%) too low and the 3 recombinations 0.28 eV (22%) too high. In rev-vdW-DF2, 29 differences between them of over 0.2 eV (0.87 on average) were 58% off, and 86% had the right sign. So rev-vdW-DF2 missed our pass mark (0.2 eV and 25%, with differences under 50% off and 85% right in sign). RPBE met it. Trends between faces are barely tested. No measured case had a halogen, a precursor or a large ligand, or was on Mo or a silicide.", "That check is of clean faces. Among spectators only two values were checked, water's binding among O on Ru and CO's barrier to burning among O on Rh (with 0.44 of a layer, against the measured 0.5), and the mean absolute error was 0.18 eV (20% of the mean size) in rev-vdW-DF2, 0.33 (37%) in r²SCAN+rVV10, 0.18 (21%) in optB88-vdW and 0.27 (30%) in RPBE. These are too few for a pass.", "A lower arrangement may exist. A fragment that is no step's reactant has seldom had such a start.", "Of 161 random states and tops on covered faces, a search twice as long from another seed found one lower by over 0.1 eV for 29 (18%), by 1.12 eV at most, and only a higher one for 25. It found one for 1 of the 2 that had none.", "In 14 random cases with no spin in the narrower cells, VASP's r²SCAN+rVV10 gave the saddles' heights over their two ends within 0.008 eV of this program's on average (1.0% of their mean size), and 0.04 eV at worst."], "outcome": "The top is a saddle that was converged on DFT's forces, with a negative curvature along its mode. DFT relaxations from its two sides gave the structures before and after it. Those could stop at 0.05 eV/Å, so either may be a shelf and no true minimum.", "top_above_the_reactants_eV": {"covered": {"rev-vdW-DF2": 0.86, "r²SCAN+rVV10": 0.92, "optB88-vdW": 0.89, "RPBE": 0.96, "range": "0.10 eV, 11% of their mean size (0.06 eV without RPBE)"}, "clean": {"rev-vdW-DF2": 0.67, "r²SCAN+rVV10": 0.68, "optB88-vdW": 0.75, "RPBE": 0.92}}, "top_above_the_free_molecule_eV": {"covered": {"rev-vdW-DF2": -0.03, "r²SCAN+rVV10": -0.08, "optB88-vdW": -0.16, "RPBE": 1.31, "range": "1.47 eV, 372% of their mean size (0.13 eV without RPBE)", "signs": "differ, but only by RPBE's"}, "clean": {"rev-vdW-DF2": -0.67, "r²SCAN+rVV10": -0.81, "optB88-vdW": -0.65, "RPBE": 0.56}}, "rise_of_the_top_from_the_clean_face_eV": {"rev-vdW-DF2": 0.64, "r²SCAN+rVV10": 0.73, "optB88-vdW": 0.5, "RPBE": 0.75, "range": "0.25 eV, 38% of their mean size (0.23 eV without RPBE)", "signs": "agree"}, "rates": {"about": "By transition-state theory, at kT/h over the highest in free energy of the top and the two sides, with no tunnelling, diffusion or count of equivalent paths. Where two fragments meet, a constant is per site, and is to be multiplied by both coverages. The adsorbate's atoms vibrate harmonically on a rigid slab, with imaginary modes and those under 50 cm⁻¹ raised to that, which understates the entropy of what is loosely bound. They leave out the layer's own vibrations and the entropy of its arrangements. The products apart have no energy here, so no rise to them is counted.", "°C": [200, 300, 400], "forward": {"rev-vdW-DF2_zero_point_change_to_the_top_eV": -0.2, "rev-vdW-DF2_prefactor_over_the_top_at_300_°C_per_s": "4.0e+12", "log10_rate_constant_per_s": {"rev-vdW-DF2": [5.5, 6.8, 7.7], "r²SCAN+rVV10": [4.9, 6.3, 7.3], "optB88-vdW": [5.2, 6.6, 7.5], "RPBE": [4.5, 6.0, 7.0], "range": [1.0, 0.8, 0.7], "range_without_RPBE": [0.6, 0.5, 0.4]}}, "from_the_gas": {"about": "Of an ideal gas that is trapped at every collision, and then either leaves or takes this step, on 15 sites a nm². It assumes a free way to where the path begins, which may be a ready hole in the layer, so the real chance may be orders of magnitude lower.", "collisions_per_site_and_s_at_10_Pa": [9400.0, 8600.0, 7900.0], "log10_chance_per_collision_if_the_way_in_is_free": {"rev-vdW-DF2": [-2.9, -3.1, -3.2], "r²SCAN+rVV10": [-2.4, -2.7, -2.8], "optB88-vdW": [-1.6, -2.0, -2.3], "RPBE": [-17.1, -14.9, -13.2], "range": [15.5, 12.9, 10.9], "range_without_RPBE": [1.3, 1.1, 0.9]}}}, "in_rev-vdW-DF2": {"apart": {"(CH3)3CNH2*": "N to 1 Mo", "H*": "H to 3 Mo"}, "along_the_path": {"before": {"eV_against_the_top_on_the_structures_mesh": -0.49, "parting_N14–H16_Å": 1.04, "bonded": "N to 1 Mo"}, "top": {"eV_against_the_top_on_the_structures_mesh": 0.0, "parting_N14–H16_Å": 1.36, "bonded": "N to 2 Mo; H to 1 Mo"}, "after": {"eV_against_the_top_on_the_structures_mesh": -1.43, "parting_N14–H16_Å": 2.46, "bonded": "N to 2 Mo; H to 3 Mo"}}, "at_the_top": {"bonds_to_the_slab_Å": {"N14–Mo(s)": [2.24, 2.47], "H16–Mo(s)": [1.93]}, "own_bonds_Å": {"C1–C5": 1.52, "C5–C6": 1.53, "C5–C10": 1.53, "C5–N14": 1.51, "N14–H16": 1.36}, "bader_charge_e": -0.39, "bader_charges_e": {"C1": -0.0, "C5": 0.32, "C6": 0.02, "C10": 0.02, "N14": -1.05}, "work_function_eV": {"the_layer_alone": 3.64, "with_it": 3.21}, "wavenumbers_cm-1": "1293i 61 72 79 140 169 199 232 275 290 348 360 438 460 498 555 745 844 859 898 912 932 998 1012 1129 1164 1204 1299 1338 1342 1368 1403 1418 1422 1435 1444 1451 1513 2865 2924 2930 2951 2990 2992 2997 3005 3009 3198", "to_the_nearest_spectators_Å": ["H2–H(l) 2.18", "H3–H(l) 2.30", "H8–H(l) 2.31"], "structure_Å": "C1 0.00 0.00 3.09; H2 -0.59 0.70 2.46; H3 0.99 -0.13 2.62; H4 0.13 0.46 4.08; C5 -0.70 -1.35 3.22; C6 -2.00 -1.21 4.01; H7 -2.53 -2.18 4.05; H8 -2.67 -0.48 3.53; H9 -1.80 -0.89 5.04; C10 0.24 -2.35 3.90; H11 0.52 -1.99 4.90; H12 1.15 -2.50 3.30; H13 -0.25 -3.33 4.02; N14 -1.01 -1.89 1.85; H15 -1.40 -2.84 2.02; H16 -1.91 -0.98 1.42; Mo(s) -2.50 -2.00 -0.12; Mo(s) 0.22 -2.12 -0.01; H(l) -1.31 2.70 2.94; H(l) 2.26 1.78 2.36; H(l) -4.67 -0.10 2.43"}}, "notes": ["In RPBE the reactant lies above the free molecule at this structure, so barriers and rates from that state mean little there."], "doubts": ["The barrier to getting through the layer from the gas has no estimate here, and may be what limits this step."], "run_times": ["a search for a fragment's layers with the learned potential PET-MAD (128 atoms): 2,305 s on 16 vCPUs (AMD EPYC).", "anneals by molecular dynamics, and relaxations with a learned potential, and not DFT (88 atoms): 115 s on one shared H100.", "relaxations with a learned potential, and not DFT (88 atoms): 1 s on one shared H100.", "rev-vdW-DF2 relaxation of a slab in our DFT code, 4 runs (88 atoms): 65 to 91 s each on 16 vCPUs (AMD EPYC).", "rev-vdW-DF2 single point on a slab in our DFT code, with a search for lower electronic states, 3 runs (88 to 104 atoms): 36 to 302 s each on 16 vCPUs (AMD EPYC).", "a search for a fragment's poses with the learned potential PET-MAD (80 atoms): 191 s on 16 vCPUs (AMD EPYC).", "a search for a step's saddles with the learned potential PET-MAD, 2 runs (80 to 104 atoms): 655 to 3,139 s each on 16 vCPUs (AMD EPYC, Intel Xeon).", "a search for a fragment's poses among spectators with the learned potential PET-MAD (104 atoms): 373 s on 16 vCPUs (AMD EPYC).", "rev-vdW-DF2 search for a saddle and its ends in our DFT code, with the learned potential PET-MAD choosing the steps (104 atoms): 1,186 s on 16 vCPUs (AMD EPYC).", "r²SCAN+rVV10 single point on a slab in our DFT code, with a search for lower electronic states, 2 runs (88 to 104 atoms): 230 to 238 s each on 16 vCPUs (AMD EPYC, Intel Xeon).", "optB88-vdW single point on a slab in our DFT code, with a search for lower electronic states, 2 runs (88 to 104 atoms): 41 to 54 s each on 16 vCPUs (AMD EPYC).", "RPBE single point on a slab in our DFT code, with a search for lower electronic states, 2 runs (88 to 104 atoms): 42 to 101 s each on 16 vCPUs (AMD EPYC, Intel Xeon).", "rev-vdW-DF2 force constants of an adsorbate by finite differences in our DFT code, 3 runs (104 atoms): 810 to 904 s each on 16 vCPUs (AMD EPYC, Intel Xeon)."]}